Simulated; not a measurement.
{"material": "amorphous As₅S₅₀Te₄₅", "nominal_atomic_percent": {"As": 5.0, "S": 50.0, "Te": 45.0}, "how_its_cells_were_made": "A learned potential (a NEP) cooled 6 melts of about 100 atoms (starting temperature 1200 K) at 0.7 K/ps, under 0.3 GPa, and another, PET-MAD, annealed them. VASP, in r²SCAN+rVV10 without spin, then relaxed each glass's atoms and volume at 0 K. The melts were cooled under a load, which was chosen to bring six trial glasses near their measured densities. So fast a quench leaves more disorder than a real glass has, and the composition may really crystallise or unmix.", "cell": "Number 1 of 6. One cell's values scatter about the glass's.", "atoms_in_the_cell": {"As": 4, "S": 49, "Te": 44}, "structure": {"method": "A learned potential's quench, last relaxed in r²SCAN+rVV10 by our DFT code.", "cubic_cell_side_angstrom": 14.384, "positions_angstrom": {"As": [[7.26, 4.01, 5.63], [8.22, 9.98, 10.62], [3.93, 5.25, 3.73], [11.32, 8.57, 11.32]], "S": [[13.92, 5.19, 13.48], [10.92, 0.23, 5.0], [13.72, 9.24, 9.21], [11.33, 0.57, 0.06], [4.41, 1.09, 12.35], [8.24, 10.32, 2.35], [8.79, 8.75, 7.26], [2.5, 0.74, 12.53], [4.36, 11.56, 5.75], [13.38, 0.88, 0.35], [7.45, 11.36, 8.94], [2.15, 11.98, 13.35], [9.92, 6.01, 5.98], [0.72, 12.72, 10.57], [7.17, 8.65, 1.86], [11.36, 4.08, 11.85], [11.45, 0.53, 10.81], [0.38, 12.01, 14.3], [13.33, 8.51, 0.57], [13.76, 0.59, 2.33], [1.62, 2.6, 13.47], [8.02, 3.69, 0.49], [11.8, 13.67, 6.61], [6.44, 2.35, 6.95], [3.18, 3.77, 13.79], [5.22, 3.84, 2.59], [6.4, 7.14, 11.27], [9.7, 7.77, 12.73], [12.61, 5.64, 11.88], [13.92, 2.49, 5.92], [13.03, 3.66, 2.62], [6.9, 3.19, 11.38], [3.38, 0.52, 4.09], [8.47, 2.56, 4.34], [3.74, 7.09, 7.83], [10.32, 1.52, 1.55], [2.21, 7.13, 6.5], [0.7, 10.91, 6.6], [2.06, 3.86, 3.63], [10.78, 7.1, 9.61], [3.34, 6.79, 2.08], [14.15, 13.78, 9.15], [12.12, 3.28, 6.25], [1.13, 12.87, 6.33], [8.98, 4.58, 7.07], [5.56, 6.76, 6.88], [1.52, 9.85, 2.53], [10.4, 10.57, 10.7], [10.01, 3.46, 0.79]], "Te": [[6.57, 11.22, 4.12], [10.93, 8.74, 3.11], [0.65, 7.35, 13.68], [8.46, 5.98, 11.65], [6.21, 13.87, 9.31], [5.63, 13.7, 0.99], [9.55, 10.48, 5.78], [0.51, 4.94, 2.08], [3.27, 9.72, 13.25], [8.99, 12.68, 13.83], [8.99, 0.23, 10.2], [13.9, 8.45, 3.03], [6.45, 7.81, 4.1], [12.77, 7.43, 8.22], [6.42, 9.2, 7.82], [13.47, 12.65, 3.12], [2.96, 0.86, 8.08], [3.04, 5.58, 12.02], [8.35, 0.85, 6.16], [5.07, 6.87, 13.29], [10.73, 12.87, 3.24], [8.04, 1.39, 12.5], [9.94, 12.52, 7.74], [3.4, 3.48, 6.89], [5.06, 2.08, 10.04], [2.08, 9.02, 10.84], [4.54, 11.09, 1.9], [2.7, 12.57, 4.38], [3.46, 10.28, 8.79], [3.54, 8.74, 3.55], [7.34, 5.2, 2.43], [10.4, 6.26, 2.13], [13.09, 10.18, 5.35], [7.04, 14.0, 3.62], [11.99, 2.58, 9.82], [0.4, 1.79, 9.39], [11.02, 10.88, 0.15], [11.81, 5.11, 4.45], [0.02, 5.14, 9.13], [7.1, 11.04, 12.8], [12.91, 11.68, 12.62], [0.94, 4.75, 6.42], [3.2, 0.57, 1.7], [3.24, 12.82, 10.01]]}}, "density": {"method": "The volume that VASP's r²SCAN+rVV10 gave after the learned potential's quench.", "known_error": "It was about 4% under the measured density in 32 chalcogenide glasses and films.", "g_per_cm3": 4.18}, "thermal_conductivity": {"method": "Calculated by the harmonic theory of Allen and Feldman, in r²SCAN+rVV10 without spin, by our plane-wave PAW DFT code. That relaxed the cell's atoms again at its volume, to 0.003 eV/Å, and found its force constants by perturbation theory, at 300 eV and Γ. They were interpolated to 4×4×4 wavevectors. The long-ranged forces of the Born charges are left out in this cell, and the levels there are smeared by 0.05 eV. A mode's diffusivity sums its couplings to the others by the heat flux, and we gave that sum's delta function a Gaussian's standard deviation of 0.4 meV, which is four spacings of the lower half of the modes. The modes have Bose–Einstein statistics, and the structure is frozen at every temperature. Anharmonicity, the long free paths of sound waves, any electrons' heat and a film's interfaces are left out.", "known_error": "It usually reads low, and it failed its check on changes. For about 35 chalcogenide glasses and films at room temperature, it gave a median of about 0.75 of the measured value, and 0.6 to 1.15 for eight in ten. Most bulk selenides read about 0.7, as did Ge₂Sb₂Te₅, the best-measured film, while one laboratory's films and two Te-rich glasses mostly read high. It followed the changes among bulk Ge–Ga–Se glasses, but among like tellurides it did worse than assuming none. Other temperatures are unchecked, and many such glasses soften or crystallise below 600 K.", "cautions": ["Some of these results are doubtful; see the notes after them."], "at_300_k_w_per_m_k": 0.151, "along_x_y_and_z_at_300_k_w_per_m_k": [0.191, 0.152, 0.11], "by_temperature_w_per_m_k": {"100 K": 0.14, "150 K": 0.146, "200 K": 0.149, "250 K": 0.151, "300 K": 0.151, "400 K": 0.152, "500 K": 0.152, "600 K": 0.153}, "notes_on_the_results": {"cautions": ["In this cell, some interpolated modes away from Γ are imaginary, and are left out.", "Its response to a field was very uneven, or off by over 10% by the program's estimate, so it was run again without the field."]}}, "run_times": ["r²SCAN+rVV10 relaxation, perturbation theory with a field and Allen–Feldman sums in our DFT code (97 atoms): 731 s on 16 vCPUs (AMD EPYC).", "r²SCAN+rVV10 relaxation, perturbation theory and Allen–Feldman sums in our DFT code (97 atoms): 569 s on 16 vCPUs (AMD EPYC)."]}